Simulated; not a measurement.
{"fragment": "C2H5", "formula": "C2H5", "covered_by": "(EtCp)*, 3 in the cell, or 1.9 a nm²", "abbreviations": {"EtCp": "ethylcyclopentadienyl, C7H9"}, "face": "Rh(111)", "about": "Part of a network of reactions for the thermal atomic layer deposition of Rh on itself. The slab was cut from the crystal at rev-vdW-DF2's lattice (a = 3.811 Å), and is 6.6 Å thick, with its lowest 50% of atoms held. In rev-vdW-DF2's tests of this slab with Cl, CO and an adatom, a finer k-mesh than the energies' moved an energy of adsorption by up to 0.01 eV (0.6%), a wider cell (where the site was the same) by 0.04 eV (2.1%), and more held layers by 0.06 eV (3.0%), where the percentages are of those energies' mean size. The clean slab has no moment in rev-vdW-DF2, but r²SCAN+rVV10 has a magnetic state that is 3 meV an atom lower, which isn't used.", "method": "Plane-wave PAW DFT in our DFT code. rev-vdW-DF2 made the structures and vibrations, from starts that learned potentials proposed, and r²SCAN+rVV10, optB88-vdW and RPBE are single points on those structures. optB88-vdW is close kin to rev-vdW-DF2, so their agreement shows little. RPBE has no dispersion, so it binds large fragments too weakly, to the slab and to each other. A star marks what is adsorbed. Energies are electronic, with no zero-point energy unless they say so. PET-MAD ran with D3 dispersion. The slab is Rh100, with its lowest 50 atoms held, in a cell of 1.57 nm² by 25 Å, with a dipole correction. Its k-mesh is 2×2 shifted for structures and 3×3 for energies, which are extrapolated from a Gaussian smearing of 0.2 eV. Each energy had a search for lower electronic states. rev-vdW-DF2's also tested for a magnet, and the other methods have spin only where it found one. In a bond or a structure the slab's atoms are marked (s) and the layer's (l), and z is from the slab's highest atom under the layer alone. Atoms count as bonded within 1.22 times the sum of their covalent radii plus 0.1 Å, and hollows of different stacking aren't told apart. Wavenumbers are with the slab held still, so by the reduced mass the stretch of a bond to one of its atoms is too low, by up to about half where that atom is much the lighter. The layer is held still too, so the stretch of a heavy atom's bond to one of its light atoms can be several times too low. The layer's copies are spectators, and whatever the equation names is added to them. Every structure has that same count, which stay whole on the slab but are arranged anew, and its energy is taken against the layer alone, as its own search arranged it, which needn't be the lowest way. What is added can squeeze the spectators into the rest of a small cell, which can cost more than on a wide face at this coverage. Only a metal atom that is added, bare or in a complex, may bond to spectators, and not if one of its ligands is their like. Any other bond to one counts as another species, and so as another step. Whether such a layer would form, or last at a process's temperature, isn't tested here.", "the_layer_alone_in_rev-vdW-DF2": {"copies_by_their_bonds": {"C to 1 Rh (×5)": 3}}, "known_errors": ["Against 9 binding energies of H, O and small molecules on Ru, Rh and Ir, derived from measurements, the mean absolute error was 0.33 eV (29% of the mean size) in rev-vdW-DF2, 0.49 (43%) in r²SCAN+rVV10, 0.33 (29%) in optB88-vdW and 0.29 (25%) in RPBE. In rev-vdW-DF2, all of them were too strong. RPBE's error is mostly that of NH₃ and two alkanes, which it binds too weakly or not at all. In rev-vdW-DF2, 7 differences between them of over 0.2 eV (0.61 on average) were 25% off, and 100% had the right sign. So rev-vdW-DF2 missed our pass mark (0.2 eV and 25%, with differences under 50% off and 85% right in sign). Trends between faces are barely tested. No measured case had a halogen, a precursor or a large ligand, or was on Mo or a compound.", "That check is of clean faces. Among spectators only two values were checked, water's binding among O on Ru and CO's barrier to burning among O on Rh (with 0.44 of a layer, against the measured 0.5), and the mean absolute error was 0.18 eV (20% of the mean size) in rev-vdW-DF2, 0.33 (37%) in r²SCAN+rVV10, 0.18 (21%) in optB88-vdW and 0.27 (30%) in RPBE. These are too few for a pass.", "A lower arrangement may exist. A fragment that is no step's reactant has seldom had such a start.", "Of 161 random states and tops on covered faces, a search twice as long from another seed found one lower by over 0.1 eV for 29 (18%), by 1.12 eV at most, and only a higher one for 25. It found one for 1 of the 2 that had none.", "In 14 random cases with no spin in the narrower cells, VASP's r²SCAN+rVV10 gave the saddles' heights over their two ends within 0.008 eV of this program's on average (1.0% of their mean size), and 0.04 eV at worst."], "search": "The learned potential PET-MAD relaxed 73 starts, and then 32 changes to the lowest. Some were set aside, as it bonded to a spectator (7 starts); a spectator broke up (7 starts); it broke up (2 starts). Another learned potential relaxed the lowest again. DFT relaxed 4 of the proposed structures.", "reaction": "2 CH4(g) → C2H5* + 1.5 H2(g)", "its_energy_eV": {"covered": {"rev-vdW-DF2": 1.06, "r²SCAN+rVV10": 1.13, "optB88-vdW": 0.97, "RPBE": 1.63, "range": "0.66 eV, 55% of their mean size (0.16 eV without RPBE)", "signs": "agree"}, "clean": {"rev-vdW-DF2": 0.95, "r²SCAN+rVV10": 0.95, "optB88-vdW": 0.91, "RPBE": 1.75}}, "rise_from_the_clean_face_eV": {"rev-vdW-DF2": 0.11, "r²SCAN+rVV10": 0.18, "optB88-vdW": 0.06, "RPBE": -0.11, "range": "0.29 eV, 252% of their mean size (0.12 eV without RPBE)", "signs": "differ, but only by RPBE's"}, "in_rev-vdW-DF2": {"bonded": "C to 1 Rh", "bonded_on_the_clean_face": "C to 1 Rh", "bonds_to_the_slab_Å": {"C1–Rh(s)": [2.09]}, "own_bonds_Å": {"C1–H2": 1.1, "C1–H3": 1.1, "C1–C4": 1.52, "C4–H5": 1.11, "C4–H6": 1.1, "C4–H7": 1.11}, "bader_charge_e": -0.16, "bader_charges_e": {"C1": -0.1, "H2": -0.01, "H3": -0.01, "C4": 0.02, "H5": -0.02, "H6": -0.01, "H7": -0.02}, "work_function_eV": {"the_layer_alone": 3.77, "with_it": 3.8}, "wavenumbers_cm-1": "77 85 147 221 263 435 601 857 901 986 1095 1185 1330 1385 1402 1409 2851 2893 2911 2928 2964", "to_the_nearest_spectators_Å": ["H2–H(l) 2.36", "H3–H(l) 2.42", "H5–H(l) 2.75"], "structure_Å": "C1 0.00 0.00 2.03; H2 0.82 -0.64 2.39; H3 -0.95 -0.51 2.25; C4 0.04 1.37 2.68; H5 -0.80 2.01 2.33; H6 0.97 1.92 2.44; H7 -0.04 1.30 3.78; Rh(s) 0.18 -0.02 -0.05; H(l) 3.14 -0.26 2.20; H(l) -2.71 -2.17 2.39; H(l) -3.22 3.33 2.31"}, "notes": ["Some of the clean face's values are from a cell of another width."], "run_times": ["a search for a fragment's layers with the learned potential PET-MAD (196 atoms): 5,414 s on 16 vCPUs (AMD EPYC).", "anneals by molecular dynamics, and relaxations with a learned potential, and not DFT (148 atoms): 151 s on one shared H100.", "relaxations with a learned potential, and not DFT, 2 runs (148 to 155 atoms): 2 s each on one shared H100.", "rev-vdW-DF2 relaxation of a slab in our DFT code, 8 runs (148 to 155 atoms): 242 to 1,953 s each on 16 vCPUs (AMD EPYC, Intel Xeon).", "rev-vdW-DF2 single point on a slab in our DFT code, with a search for lower electronic states, 4 runs (148 to 155 atoms): 108 to 1,848 s each on 16 vCPUs (AMD EPYC, Intel Xeon).", "a search for a fragment's poses with the learned potential PET-MAD (107 atoms): 349 s on 16 vCPUs (AMD EPYC).", "a search for a fragment's poses among spectators with the learned potential PET-MAD (155 atoms): 573 s on 16 vCPUs (AMD EPYC).", "r²SCAN+rVV10 single point on a slab in our DFT code, with a search for lower electronic states, 2 runs (148 to 155 atoms): 562 to 867 s each on 16 vCPUs (AMD EPYC, Intel Xeon).", "optB88-vdW single point on a slab in our DFT code, with a search for lower electronic states, 2 runs (148 to 155 atoms): 122 to 185 s each on 16 vCPUs (AMD EPYC).", "RPBE single point on a slab in our DFT code, with a search for lower electronic states, 2 runs (148 to 155 atoms): 98 to 149 s each on 16 vCPUs (AMD EPYC).", "rev-vdW-DF2 force constants of an adsorbate by finite differences in our DFT code, 2 runs (155 atoms): 605 to 1,137 s each on 16 vCPUs (AMD EPYC)."]}